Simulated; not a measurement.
{"material": "amorphous Zr₆₅N₃₅", "nominal_atomic_percent": {"N": 35.0, "Zr": 65.0}, "how_its_cells_were_made": "The learned potential PET-MAD-S 1.6 cooled 6 melts of about 99 atoms (starting temperature 3600 to 3900 K) at 250 to 760 K/ps, with its pressure corrected to DFT's, to 45% of their starting temperature, and then to 300 K in a few ps. VASP, in r²SCAN at one k-point, without spin, then relaxed each glass's atoms and volume at 0 K. Springs keep nitrogen atoms from pairing while a cell is hot, so a real melt might lose that nitrogen as gas. So fast a quench leaves more disorder than a real glass has, and the composition may really crystallise or unmix.", "cell": "Number 3 of 5. One cell's values scatter about the glass's.", "atoms_in_the_cell": {"N": 34, "Zr": 64}, "structure": {"method": "A learned potential's quench, relaxed in r²SCAN by VASP.", "cubic_cell_side_angstrom": 11.738, "positions_angstrom": {"N": [[0.23, 0.48, 11.66], [9.73, 2.64, 5.61], [0.99, 9.64, 5.55], [6.16, 3.37, 8.26], [2.3, 1.96, 9.75], [3.07, 7.3, 11.02], [7.83, 1.19, 7.54], [11.12, 10.88, 8.84], [0.4, 1.5, 7.87], [9.54, 0.08, 3.48], [0.51, 10.51, 2.48], [2.03, 5.07, 8.98], [6.73, 2.88, 2.55], [3.61, 9.4, 1.67], [10.19, 7.41, 6.84], [0.59, 0.97, 4.55], [7.87, 5.04, 6.05], [6.07, 6.56, 8.22], [3.29, 4.03, 11.7], [10.13, 4.69, 7.95], [8.63, 0.19, 9.87], [9.42, 5.29, 0.51], [9.77, 2.08, 1.42], [5.99, 7.94, 0.35], [6.68, 11.64, 3.74], [2.68, 10.45, 10.38], [4.04, 6.27, 2.28], [3.97, 3.01, 3.04], [3.71, 11.57, 3.97], [10.12, 4.31, 3.37], [6.7, 8.76, 4.79], [0.5, 7.18, 0.32], [0.85, 2.96, 2.21], [11.09, 8.26, 9.44]], "Zr": [[4.92, 2.53, 0.94], [3.76, 6.69, 8.95], [0.23, 2.39, 6.03], [8.36, 6.48, 7.73], [10.6, 11.47, 1.5], [2.29, 11.57, 5.63], [5.65, 1.53, 7.2], [1.8, 10.85, 0.73], [2.39, 7.51, 1.46], [8.37, 3.33, 7.33], [10.64, 2.17, 3.41], [6.51, 4.96, 9.65], [5.46, 10.54, 5.15], [2.24, 1.51, 3.12], [4.12, 0.54, 10.3], [5.42, 8.11, 2.49], [1.05, 0.14, 9.61], [3.87, 10.29, 8.33], [7.28, 6.66, 4.69], [10.01, 0.73, 8.13], [5.59, 4.79, 2.92], [7.18, 10.85, 8.3], [4.63, 5.91, 0.14], [11.07, 4.01, 1.03], [3.49, 6.53, 4.46], [10.39, 7.04, 11.1], [5.62, 4.83, 6.71], [11.37, 9.35, 7.52], [9.49, 4.42, 9.99], [7.24, 1.99, 9.72], [5.64, 8.02, 6.71], [11.25, 10.82, 4.4], [6.67, 8.07, 9.84], [3.29, 3.56, 5.05], [9.71, 9.97, 10.13], [11.49, 6.36, 8.29], [10.02, 1.52, 11.08], [2.69, 4.4, 2.04], [9.44, 6.23, 2.71], [8.11, 9.94, 3.5], [2.36, 9.66, 3.58], [0.59, 5.08, 3.8], [1.33, 8.63, 10.33], [10.19, 5.03, 5.69], [2.45, 8.46, 6.64], [0.5, 3.33, 9.1], [1.62, 5.54, 11.02], [8.59, 9.04, 6.19], [1.97, 5.26, 6.8], [7.0, 11.44, 11.35], [7.94, 3.61, 0.82], [7.86, 1.03, 2.27], [4.92, 11.14, 2.15], [8.06, 9.21, 0.86], [1.72, 2.3, 0.06], [5.44, 1.69, 4.05], [3.79, 3.61, 9.57], [11.47, 7.73, 5.03], [2.73, 1.71, 7.6], [8.29, 0.68, 5.4], [7.57, 6.44, 0.42], [11.39, 8.54, 1.8], [4.32, 9.16, 11.38], [8.05, 3.64, 4.26]]}}, "density": {"method": "The volume that VASP's r²SCAN gave after the learned potential's quench.", "known_error": "Against 31 measured amorphous metals it was 3% high on average, and its root-mean-square error in a change was 9%.", "g_per_cm3": 6.48}, "resistivity": {"method": "Calculated by the Kubo–Greenwood formula, in r²SCAN without spin, by our plane-wave PAW DFT code, at 500 eV on a shifted 3×3×3 mesh. The formula's delta function is broadened to a half-width of 0.1 eV at 1/e of its height. The conductivity is averaged over the axes. The structure is VASP's relaxed one, with no thermal motion, so the temperature enters only by the Fermi function. Spin–orbit coupling, localisation beyond the cell, and a real sample's impurities, voids and surfaces are left out.", "known_error": "It narrowly missed our bar on 93 measured amorphous metals with under 40% of Mn, Fe and Co. It was about 10% low on average, and the root-mean-square error of the logarithm was 26% (32% among films), against 53% for one constant. By a split made afterwards, the 71 that are based on transition metals give 21% against 28%, with 83% of clearly different pairs in the right order, where our bar is 85%. All ten that measure over 300 µΩ cm came out at 0.4 to 0.7 of that. Only one of the 93 held nitrogen, and none was a boride or phosphide of an early transition metal.", "cautions": ["Some of these results are doubtful; see the notes after them."], "at_300_k_microohm_cm": 261.0, "at_other_broadenings_microohm_cm": {"0.05 eV": 250.0, "0.2 eV": 243.0, "0.4 eV": 229.0}, "notes_on_the_results": {"cautions": ["In this cell, Bragg reflections are stronger than in most of our glasses, and such partial order can lower the resistivity.", "In this cell, the program found no broadening at which the conductivity is level at 300 K.", "The ten checked alloys that were calculated at over 200 µΩ cm came out at 0.5 to 1.4 of their measured values, and mostly too low."]}}, "density_of_states": {"method": "Our sums over the same levels, in r²SCAN without spin, by our plane-wave PAW DFT code, each broadened by exp(−x²/s²) with s = 0.15 eV, and counting both spins.", "known_error": "It wasn't checked against measurements. A measured Sommerfeld coefficient is larger than the bare one, by the electrons' coupling to vibrations and spins.", "at_the_fermi_level_per_ev_and_atom": 0.56}, "run_times": ["r²SCAN ground state and Kubo–Greenwood sums in our DFT code (98 atoms): 172 s on 16 vCPUs (AMD EPYC)."]}